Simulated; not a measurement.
{"formula": "NbOI2", "space_group": "C2", "property": "Seebeck coefficient against doping and temperature", "of": {"carriers": "holes"}, "method": {"name": "Boltzmann equation at a constant relaxation time, on r²SCAN's bands with spin–orbit coupling and without rVV10", "program": "The DFT code and BoltzTraP2 26.3.1", "known_error": "In our only tests with gaps over 1 eV in r²SCAN, on three oxides and TiCoSb, whose gaps reach 2.2 eV, it fell short of all 14 measured coefficients, typically by a third."}, "notes": ["BoltzTraP2 interpolated the bands from 325 k-points that symmetry leaves distinct, and misses further points near the edges by about 1 meV.", "Each mass is that of one parabolic band with as many holes and the same conductivity or Seebeck coefficient. Those are of the holes alone, and count the undoped crystal's own among them.", "The values without an axis are for grains of all orientations side by side. In so low a symmetry the axes are the conductivity's principal ones, which are found anew at each doping and temperature.", "While one sign of carrier conducts, the coefficient depends on how the relaxation time changes with energy, and not on its length. The second set of values has scattering in proportion to the density of states, which in doped crystals missed measurements by more, nearly always falling short, and sometimes had the wrong sign.", "The highest power factor is sought among the dopings of 10¹⁷ to 10²¹ per cm³ that give the coefficient the carriers' own sign, and leave the Fermi level within 0.5 eV of the gap.", "Doping only moves the Fermi level in the static crystal's bands, which is crude at 10²¹ per cm³. Phonon drag and polarons are left out, and whether the crystal can be so doped or so heated isn't calculated."], "caution": "Some of these results are doubtful; see the notes after them.", "values": {"net_doping_per_cm3": [1e+18, 1e+19, 1e+20, 1e+21], "seebeck_coefficient_microvolt_per_K": {"300 K": [657, 459, 270, 107], "600 K": [738, 542, 344, 150], "900 K": [-69, 533, 374, 176]}, "seebeck_coefficient_with_scattering_by_density_of_states_microvolt_per_K": {"300 K": [561, 364, 180, 71], "600 K": [678, 484, 290, 121], "900 K": [-382, 446, 346, 162]}, "seebeck_coefficient_by_axis_microvolt_per_K": {"best conducting": {"300 K": [657, 460, 270, 109], "600 K": [740, 542, 345, 150], "900 K": [277, 552, 369, 168]}, "second": {"300 K": [670, 472, 278, 102], "600 K": [736, 538, 340, 142], "900 K": [-662, 560, 364, 163]}, "third": {"300 K": [609, 412, 227, 98], "600 K": [720, 548, 355, 190], "900 K": [648, 282, 469, 300]}}, "conductivity_over_relaxation_time_1e18_per_ohm_m_s": {"300 K": [0.013, 0.13, 1.3, 11], "600 K": [0.01, 0.1, 1.0, 9.0], "900 K": [0.028, 0.086, 0.82, 7.4]}, "conductivity_over_relaxation_time_by_axis_1e18_per_ohm_m_s": {"best conducting": {"300 K": [0.03, 0.29, 2.9, 24], "600 K": [0.023, 0.23, 2.3, 20], "900 K": [0.041, 0.19, 1.8, 16]}, "second": {"300 K": [0.0083, 0.083, 0.82, 7.3], "600 K": [0.0066, 0.066, 0.65, 5.7], "900 K": [0.034, 0.052, 0.51, 4.5]}, "third": {"300 K": [0.0024, 0.024, 0.21, 1.3], "600 K": [0.0015, 0.015, 0.15, 1.2], "900 K": [0.0084, 0.02, 0.15, 1.5]}}, "undoped_seebeck_coefficient_microvolt_per_K": {"600 K": -467, "900 K": -366}, "undoped_seebeck_coefficient_with_scattering_by_density_of_states_microvolt_per_K": {"600 K": -728, "900 K": -544}, "undoped_seebeck_coefficient_by_axis_microvolt_per_K": {"best conducting": {"600 K": -973, "900 K": -687}, "second": {"600 K": -58, "900 K": -42}, "third": {"600 K": 742, "900 K": 575}}, "undoped_conductivity_over_relaxation_time_1e18_per_ohm_m_s": {"600 K": 0.00072, "900 K": 0.033}, "undoped_conductivity_over_relaxation_time_by_axis_1e18_per_ohm_m_s": {"best conducting": {"600 K": 0.0011, "900 K": 0.055}, "second": {"600 K": 0.00093, "900 K": 0.038}, "third": {"600 K": 0.00014, "900 K": 0.0055}}, "undoped_carriers_of_each_sign_per_cm3": {"600 K": 1.8e+16, "900 K": 9.2e+17}, "fermi_level_below_the_valence_band_top_eV": {"300 K": [-0.13, -0.07, 0.0, 0.09], "600 K": [-0.32, -0.2, -0.08, 0.06], "900 K": [-0.5, -0.36, -0.18, 0.02]}, "conductivity_mass_in_electron_masses": {"300 K": [2.1, 2.1, 2.2, 2.6], "600 K": [2.7, 2.7, 2.8, 3.1], "900 K": [3.4, 3.4, 3.4, 3.8]}, "seebeck_mass_in_electron_masses": {"300 K": [3.5, 3.6, 3.7, 3.9], "600 K": [3.4, 3.4, 3.4, 3.1], "900 K": [2.9, 2.9, 2.8, 2.6]}, "highest_power_factor_over_relaxation_time_1e10_W_per_m_K2_s": {"300 K": 14, "600 K": 21, "900 K": 23}, "doping_at_that_power_factor_per_cm3": {"300 K": 5e+20, "600 K": 7e+20, "900 K": 8e+20}, "seebeck_coefficient_at_that_power_factor_microvolt_per_K": {"300 K": 148, "600 K": 182, "900 K": 193}, "gap_of_these_bands_eV": 1.01}, "structure": {"cell": {"a": 15.341, "b": 3.898, "c": 7.527, "beta": 105.36}, "sites": [["Nb", "4c", 0.0005, 0, 0.2924], ["O", "4c", 0.0008, 0.4703, 0.2877], ["I", "4c", 0.1275, 0.9622, 0.0677], ["I", "4c", 0.1546, 0.9665, 0.5856]], "relaxed_in": "r²SCAN+rVV10", "starting_structure": "a calculated one from the Materials Project"}, "ground_state": {"method": "r²SCAN+rVV10", "program": "dft", "energy_above_hull_meV_per_atom": 0, "magnetic_order": "none"}, "notes_on_the_results": {"notes": ["The undoped crystal's own electrons and holes change the coefficient by 10 μV/K or more up to 10¹⁹ per cm³ at 900 K, and the second set's often at heavier doping and lower temperature too. Those values, of which some even have their sign reversed, hang on the gap, and on giving electrons and holes the same relaxation time. r²SCAN usually makes a gap too narrow. HSE06 gives these bands a gap of 1.61 eV.", "The bands have a gap of 1.01 eV, against a gap of 1.06 eV without spin–orbit coupling.", "Within 0.3 eV of their top, the valence bands have maxima at the zone-boundary point k = (1, 0, 0) (one valley) and at a point near k = (0.52, 0, −0.08) (2 valleys, 0.28 eV lower). Here k is in the reciprocal axes of the conventional cell. Valleys with a barrier of under 15 meV between them count as one.", "The undoped values hang on the gap, and the coefficient above all on the assumption that electrons and holes have the same relaxation time. At 600 K they hold only for a perfect crystal, since a real one's defects can outnumber so few carriers. At 300 K the gap is too wide for the sums to give them.", "The remaining notes are on the crystal's structure and ground state.", "At its size, the gap in r²SCAN+rVV10 is typically 20 to 40% too narrow, by our tests, and can be under half the real one."]}, "run_times": {"this_property": ["r²SCAN single point, 2 runs (8 atoms): 10 s (48 k-points) and 25 s (200 k-points) on 4 vCPUs (AMD EPYC).", "r²SCAN single point with band energies, 3 runs (8 atoms, 48 k-points): from 15 s (bands at 10 k-points) to 37 s (bands at 109 k-points) on 4 vCPUs (AMD EPYC), summing to 76 s.", "r²SCAN+SOC single point with band energies, 3 runs (8 atoms, 48 k-points): from 20 s (bands at 58 k-points) to 46 s (bands at 213 k-points) on 16 vCPUs (AMD EPYC), summing to 98 s.", "BoltzTraP2, band interpolation and Boltzmann transport (8 atoms, 20 bands, 325 irreducible k-points): 6 s on 4 vCPUs (AMD EPYC).", "BoltzTraP2, band interpolation and search for valleys (8 atoms, 20 bands, 325 irreducible k-points): 4 s on 4 vCPUs (AMD EPYC).", "Together these used 34 vCPU-minutes."]}}